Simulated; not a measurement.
{"formula": "ScFe4Al8", "space_group": "I4/mmm", "property": "magnetic ground state among collinear orders", "method": {"name": "r²SCAN", "program": "dft", "known_error": "On metals of V to Ni other than oxides and halides in our tests, it told rightly whether a magnet has a net moment or is an antiferromagnet in 82 of 96, made strong magnets' net moments 14% too large on average, and gave moments to 13 of 22 that have no magnetic order."}, "notes": ["The moments are spins alone, and a site's is that within a sphere whose radius is about 0.4 of its atom's shortest bond.", "A label such as Al1 counts that element's sites, in the structure's order.", "Moments that are too large can reverse the polarisation's sign, as they do in iron.", "In our tests r²SCAN made most magnetic metals' net moments too large, a few by over half. A weak moment can be several times too large, and even a large one may not be real."], "caution": "Some of these results are doubtful; see the notes after them.", "structure": {"cell": {"a": 8.609, "c": 4.97}, "sites": [["Sc", "2a", 0, 0, 0], ["Fe", "8f", 0.25, 0.25, 0.25], ["Al", "8i", 0.3374, 0, 0], ["Al", "8j", 0.2815, 0.5, 0]], "relaxed_in": "r²SCAN", "starting_structure": "a calculated one from the Materials Project"}, "values": {"magnetic_order": "ferromagnetic", "kind_of_order_is_decided_in_this_method": true, "net_moment_μB_per_formula_unit": 6.66, "magnetisation_T": 0.42, "site_moments_μB": {"Sc": -0.21, "Fe": 1.92, "Al1": -0.03, "Al2": -0.05}, "spin_polarisation_at_fermi_level_percent": -44, "list_of_orders": [{"order": "parallel spins", "energy_meV_per_magnetic_atom": 0}, {"order": "spins opposed in none of the Fe–Fe pairs at 2.49 Å, all at 4.30 Å and none at 6.09 Å", "energy_meV_per_magnetic_atom": 11.0}, {"order": "spins opposed in none of the Fe–Fe pairs at 2.49 Å, 1/4 at 4.30 Å and half at 6.09 Å", "energy_meV_per_magnetic_atom": 11.4}, {"order": "spins opposed in none of the Fe–Fe pairs at 2.49 Å, half at 4.30 Å and half at 6.09 Å", "energy_meV_per_magnetic_atom": 17.2}, {"order": "spins opposed in all of the Fe–Fe pairs at 2.49 Å, all at 4.30 Å and none at 6.09 Å", "energy_meV_per_magnetic_atom": 305}]}, "measured": ["Measured: ordered moment 1.23 μB (single crystal, for Fe, 8 K, single-crystal neutron diffraction).", "Measured: ordered moment 1.19 μB (single crystal, for Fe, 8 K, single-crystal neutron diffraction)."], "ground_state": {"method": "r²SCAN", "program": "dft", "energy_above_hull_meV_per_atom": 0}, "notes_on_the_results": {"notes": ["By their coarse meshes of k-points, the list's energies can be several meV off.", "The polarisation is averaged over about 0.1 eV, and is negative since it favours the minority spin.", "This is the lowest state found from 16 collinear starts. The list's distances and energies, per Fe, are from rougher runs with fewer k-points, on the structure relaxed from parallel spins. With the two compared states relaxed and with the full k-points, the best other state lies 10.3 meV per Fe higher. The list leaves out further states, from +20 up."]}}